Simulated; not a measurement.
{"material": "amorphous Si₈₇Zr₁₃ oxynitride with 44% N", "family": "silicate glasses and oxynitrides", "design": {"base": "Si", "second": "Zr", "second_percent": 13, "third": null, "third_percent": 0, "fourth": null, "fourth_percent": 0, "nitrogen": 44}, "nominal_atomic_percent": {"N": 27.33, "O": 34.78, "Si": 32.96, "Zr": 4.93}, "method": "The learned potential PET-MAD-S 1.6 cooled 6 melts of about 102 atoms (starting temperature 3900 to 4300 K) at 85 to 94 K/ps, with its pressure corrected to DFT's, to 45% of their starting temperature, and then to 300 K in a few ps. r²SCAN+rVV10 then relaxed each glass's atoms and volume at 0 K. Springs kept the hot anions from pairing. So fast a quench leaves more disorder than a real glass has, and the composition may really crystallise or unmix. VASP then calculated the cells in r²SCAN+rVV10 at one k-point, without spin. A cell counts as relaxed if no force is over 0.15 eV/Å. A learned potential proposes how the ions follow a strain or a field, and directions in which it slides are pinned. That can leave one cell's modulus a fifth too high. The moduli are Voigt's averages, an upper bound. Neighbours are counted within 1.32 times the cation's usual distance to its three nearest anions, and their means are over the cations. The mean bond length averages each kind of bond's median. The formation energy is from the elements' crystals and molecules, whose runs had their own cutoff and k-meshes, with no correction. The electrons' responses are plain r²SCAN's. The spectrum is of independent electrons on a finer mesh, with the empty bands raised by HSE06's shift. Tauc's line is fitted where α is 30,000 to 200,000 per cm, and no gap is given where it ends well below the cells' lowest transitions. The index is at 633 nm, from ε∞ in a finite field, with that spectrum's dispersion.", "check_against_measurements": {"summary": "Against measurements on dense films and bulk glasses of oxides and oxynitrides, this method's mean error, and its root-mean-square error in a change, were: density 1% low and 5% (45 cases); Young's modulus 18% low and 21% (29 cases); index 1% high and 3% (34 cases); dielectric constant κ 3% low and 37% (76 cases); Tauc gap 13% low and 23% (31 cases, and 1 with no value). Over amorphous materials of all sorts, they were 1% high and 2% for 50 bond lengths, and 1% high and 13% for 53 coordination numbers. No formation energy or thermal conductivity was compared.", "properties": {"density": {"bar": "met", "least_change_taken_as_resolved": "12%"}, "Young's modulus": {"bar": "missed, with an error in a change of 21% (23% among films), against a bar of 11% and 64% for predicting no change", "least_change_taken_as_resolved": "26%"}, "refractive index": {"bar": "missed, with an error in a change of 4.1% among films, against a bar of 3.5% and 19% for predicting no change", "least_change_taken_as_resolved": "7%"}, "dielectric constant κ": {"bar": "missed, with an error in a change of 37% (45% among films), against a bar of 15% and 90% for predicting no change", "least_change_taken_as_resolved": "45%"}, "Tauc gap": {"bar": "missed, with an error in a change of 23%, against a bar of 9% and 39% for predicting no change", "least_change_taken_as_resolved": "26%"}, "mean bond length": {"bar": "missed, with an error in a change of 2.7% among films, against a bar of 2% and 22% for predicting no change", "least_change_taken_as_resolved": "4%"}, "mean coordination number": {"bar": "missed, with an error in a change of 13% (15% among films), against a bar of 10% and 69% for predicting no change", "least_change_taken_as_resolved": "17%"}}}, "density_g_per_cm3": {"mean": 3.042, "standard_error": 0.029, "cells": 6}, "youngs_modulus_gpa": {"mean": 137.354, "standard_error": 5.135, "cells": 6}, "refractive_index": {"mean": 1.83, "standard_error": 0.007, "cells": 4}, "static_dielectric_constant": {"mean": 7.397, "standard_error": 0.154, "cells": 4}, "tauc_gap_ev": {"mean": 3.804, "standard_error": 0.207, "cells": 4}, "mean_coordination": {"mean": 4.185, "standard_error": 0.011, "cells": 6}, "mean_bond_length_angstrom": {"mean": 1.758, "standard_error": 0.003, "cells": 6}, "formation_energy_ev_per_atom": {"mean": -2.108, "standard_error": 0.011, "cells": 6}, "reuss_lower_bound_on_youngs_modulus_gpa": 129.579, "neighbours": {"N": {"Si": {"number": 2.577, "median_distance_angstrom": 1.729}, "Zr": {"number": 0.429, "median_distance_angstrom": 2.152}}, "O": {"Si": {"number": 1.752, "median_distance_angstrom": 1.633}, "Zr": {"number": 0.444, "median_distance_angstrom": 2.084}}, "Si": {"N": {"number": 2.133, "median_distance_angstrom": 1.729}, "O": {"number": 1.847, "median_distance_angstrom": 1.633}}, "Zr": {"N": {"number": 2.4, "median_distance_angstrom": 2.152}, "O": {"number": 3.167, "median_distance_angstrom": 2.084}}}, "spectrum": {"note": "Near and below the gap it includes the defect states that so fast a quench leaves.", "photon_energy_ev": [2.8, 3.3, 3.8, 4.3, 4.8, 5.3, 5.8, 6.3, 6.8], "epsilon_2": [0.0, 0.0, 0.006, 0.115, 0.243, 0.541, 0.844, 0.985, 1.345]}, "notes_on_the_results": {"remarks": ["HSE06's highest filled and lowest empty levels at Γ, which may be a defect's, lie 3.89, 3.88, 3.62, 3.93 eV apart in the cells. It puts the six levels on each side of the gap 1.01 eV further apart, on average, than r²SCAN does.", "Tauc's line is fitted to the cells' mean r²SCAN spectrum of independent electrons, raised by that much, where α is 30,000 to 200,000 cm⁻¹. α first reaches 10,000 cm⁻¹ at 4.25 eV and 100,000 cm⁻¹ at 5.60 eV.", "The cells' own indices are 1.850, 1.816, 1.823, 1.832, and those cells' mean density is 3.051 g/cm³."]}, "run_times": ["melt and quench on the learned potential PET-MAD-S 1.6 (with VASP's single points, to correct its pressure), 6 runs (100 to 103 atoms): 3,022 to 6,274 s each on 4 vCPUs (AMD EPYC, Intel Xeon).", "r²SCAN+rVV10 relaxation in VASP, 6 runs (100 to 103 atoms): 251 to 525 s each on 16 vCPUs (AMD EPYC).", "r²SCAN response to a field in VASP, 4 runs (100 to 103 atoms): 1,078 to 1,780 s each on 16 vCPUs (AMD EPYC).", "r²SCAN response to a field in VASP (again, by damped steps, as the Born charges had missed their sum rule) (103 atoms): 2,366 s on 16 vCPUs (AMD EPYC).", "r²SCAN+rVV10 force constants in VASP, 4 runs (100 to 103 atoms): 485 to 649 s each on 16 vCPUs (AMD EPYC, Intel Xeon).", "r²SCAN+rVV10 elastic constants in VASP, 6 runs (100 to 103 atoms): 699 to 1,302 s each on 16 vCPUs (AMD EPYC).", "HSE06 levels in VASP, 4 runs (100 to 103 atoms): 111 to 160 s each on 16 vCPUs (AMD EPYC, Intel Xeon).", "r²SCAN optical spectrum in VASP, 4 runs (100 to 103 atoms): 401 to 679 s each on 16 vCPUs (AMD EPYC)."]}